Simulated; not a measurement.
{"formula": "Ag2ZnFeF7", "space_group": "Imma", "property": "magnetic ground state among collinear orders", "method": {"name": "r²SCAN+U (U = 2.5 eV on Fe)", "program": "dft", "known_error": "On oxides and halides with a U in our tests, it told rightly whether a magnet has a net moment or is an antiferromagnet in 158 of 184, missed measured ordered moments by 0.3 μB on average, and gave an order to 10 of 11 that really have none. Its competing phases and elements may have used any of our builds. Put on one zero, their energies agreed within 0.13 meV per atom in nine of ten, but about one magnetic run in fifty ended in another state."}, "notes": ["The moments are spins alone, and a site's is that within a sphere whose radius is about 0.4 of its atom's shortest bond.", "A label such as F3 counts that element's sites, in the structure's order.", "In our tests on five chlorides and bromides, the gap in r²SCAN with a U was up to 1.5 eV too narrow. We have tested no fluoride, whose gap may be several eV too narrow."], "caution": "Some of these results are doubtful; see the notes after them.", "values": {"magnetic_order": "antiferromagnetic", "kind_of_order_is_decided_in_this_method": true, "net_moment_μB_per_formula_unit": 0.0, "site_moments_μB": {"Fe": [4.06, -4.06], "F3": [0.09, -0.09]}, "list_of_orders": [{"order": "the ground state's order (spins opposed in all of the Fe–Fe pairs at 3.73 Å and all at 6.43 Å)", "energy_meV_per_magnetic_atom": -35}, {"order": "spins opposed in all of the Fe–Fe pairs at 3.73 Å and half at 6.43 Å", "energy_meV_per_magnetic_atom": -34}, {"order": "spins opposed in all of the Fe–Fe pairs at 3.73 Å and none at 6.43 Å", "energy_meV_per_magnetic_atom": -34}, {"order": "spins opposed in half of the Fe–Fe pairs at 3.73 Å and half at 6.43 Å", "energy_meV_per_magnetic_atom": -17.8}, {"order": "parallel spins", "energy_meV_per_magnetic_atom": 0}]}, "structure": {"cell": {"a": 7.467, "b": 10.398, "c": 7.572}, "sites": [["Ag", "4a", 0, 0, 0], ["Ag", "4c", 0.25, 0.25, 0.25], ["Zn", "4b", 0, 0, 0.5], ["Fe", "4d", 0.25, 0.25, 0.75], ["F", "4e", 0, 0.25, 0.8297], ["F", "8h", 0, 0.0965, 0.2723], ["F", "16j", 0.2012, 0.1205, 0.5759]], "relaxed_in": "r²SCAN+U (U = 2.5 eV on Fe)", "starting_structure": "a guess, made by putting other elements into another crystal's structure, and relaxing or resizing it with learned potentials"}, "ground_state": {"method": "r²SCAN+U", "program": "dft", "energy_above_hull_meV_per_atom": 9}, "notes_on_the_results": {"notes": ["By their coarse meshes of k-points, the list's energies can be several meV off.", "Spins are opposed in all of the Fe–Fe pairs at 3.73 Å. The spins form alternating (110) layers, 3.0 Å apart. The pairs that F bridges at over 140° are Fe–F–Fe at 3.73 Å (144°), all opposed.", "This is the lowest state found from ten collinear starts. The list's distances and energies, per Fe, are from rougher runs with fewer k-points, on the structure relaxed from parallel spins. With the two compared states relaxed and with the full k-points, this state lies 36 meV per Fe below parallel spins. The list leaves out further states, from −1.5 up."]}}